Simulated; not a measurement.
{"formula": "C8H8CdN6S2", "space_group": "P2_1/c", "property": "electric field gradients and quadrupole couplings", "method": {"name": "r²SCAN+rVV10", "program": "dft", "known_error": "In our tests on 74 crystals, 83 quadrupole couplings of various elements lay typically 10% from the measured ones, and within 25% four times in five, though small ones can be far off."}, "notes": ["The gradients are for atoms at rest. Vzz is the tensor's principal value of largest size. A coupling is the size of eQVzz/h, for the isotope's tabulated quadrupole moment Q (Stone, IAEA, INDC(NDS)-0833, 2021). A site's number counts its element's sites in the structure's order.", "Our tests had no ²H, and no ¹⁴N in a molecule. Where water or a CH₃, NH₃ or NH₄ group turns, a measured coupling is an average, and can be far smaller.", "The remaining notes are on the crystal's structure and ground state.", "The gap in r²SCAN+rVV10 is typically 20 to 30% too narrow, by our tests."], "caution": "Some of these results are doubtful; see the notes after them.", "structure": {"cell": {"a": 7.689, "b": 5.641, "c": 14.198, "beta": 107.77}, "sites": [["Cd", "2a", 0, 0, 0], ["C", "4e", 0.0833, -0.0015, 0.3972], ["C", "4e", 0.3555, 0.6881, 0.134], ["C", "4e", 0.4365, 0.0322, 0.0945], ["C", "4e", 0.4585, 0.199, 0.3282], ["N", "4e", 0.1196, 0.1746, 0.4429], ["N", "4e", 0.2915, 0.6031, 0.5857], ["N", "4e", 0.4108, 0.082, 0.854], ["H", "4e", 0.2647, 0.5455, 0.1378], ["H", "4e", 0.2821, 0.0166, 0.8393], ["H", "4e", 0.3583, 0.0744, 0.2863], ["H", "4e", 0.4342, 0.2085, 0.0647], ["S", "4e", 0.0294, 0.7448, 0.8323]], "relaxed_in": "r²SCAN+rVV10", "starting_structure": "a measured one from the Crystallography Open Database"}, "values": {"sites": {"Cd": {"Vzz_1e21_V_per_m2": 13.3, "asymmetry": 0.84}, "C1": {"Vzz_1e21_V_per_m2": -3.33, "asymmetry": 0.07}, "C2": {"Vzz_1e21_V_per_m2": -2.1, "asymmetry": 0.04}, "C3": {"Vzz_1e21_V_per_m2": -1.97, "asymmetry": 0.03}, "C4": {"Vzz_1e21_V_per_m2": -2.4, "asymmetry": 0.47}, "N1": {"Vzz_1e21_V_per_m2": -3.89, "asymmetry": 0.02, "Vzz_axis": "towards a neighbouring C", "isotope": "14N", "quadrupole_coupling_size_MHz": 1.92, "highest_NQR_line_MHz": 1.45}, "N2": {"Vzz_1e21_V_per_m2": -5.2, "asymmetry": 0.43, "Vzz_axis": "at 52° to its shortest bond (to C)", "isotope": "14N", "quadrupole_coupling_size_MHz": 2.57, "highest_NQR_line_MHz": 2.2}, "N3": {"Vzz_1e21_V_per_m2": -4.14, "asymmetry": 0.3, "Vzz_axis": "at 90° to the line to its nearest atom, an H", "isotope": "14N", "quadrupole_coupling_size_MHz": 2.05, "highest_NQR_line_MHz": 1.69}, "H1": {"Vzz_1e21_V_per_m2": 2.95, "asymmetry": 0.09, "isotope": "2H", "quadrupole_coupling_size_MHz": 0.204, "highest_NQR_line_MHz": 0.157}, "H2": {"Vzz_1e21_V_per_m2": 3.34, "asymmetry": 0.13, "isotope": "2H", "quadrupole_coupling_size_MHz": 0.231, "highest_NQR_line_MHz": 0.181}, "H3": {"Vzz_1e21_V_per_m2": 2.94, "asymmetry": 0.09, "isotope": "2H", "quadrupole_coupling_size_MHz": 0.203, "highest_NQR_line_MHz": 0.157}, "H4": {"Vzz_1e21_V_per_m2": 2.88, "asymmetry": 0.09, "isotope": "2H", "quadrupole_coupling_size_MHz": 0.199, "highest_NQR_line_MHz": 0.153}, "S": {"Vzz_1e21_V_per_m2": 21.1, "asymmetry": 0.14, "isotope": "33S", "quadrupole_coupling_size_MHz": 35.4, "highest_NQR_line_MHz": 17.8}}}, "ground_state": {"method": "r²SCAN+rVV10", "program": "dft", "energy_above_hull_meV_per_atom": 196, "magnetic_order": "none"}, "notes_on_the_results": {"notes": ["By Löwdin's projections, N1's p orbital along the axis of Vzz holds 1.46 electrons, and the two across it 1.25 each on average; N2's p orbital along the axis of Vzz holds 1.55 electrons, and the two across it 1.23 each on average; N3's p orbital along the axis of Vzz holds 1.48 electrons, and the two across it 1.25 each on average. These counts move charge from anions to cations, so they compare only between sites with like neighbours, and to about 0.03 electron. In our tests such counts followed large changes of a gradient, but not always those of about 10%.", "Where the asymmetry is near 1, Vzz's sign and axis say little.", "The remaining notes are on the crystal's structure and ground state.", "Its volume ends 6% smaller than in the measured structure from which it began. The calculation leaves out thermal and zero-point expansion."]}, "run_times": {"this_property": ["r²SCAN+rVV10 single point with electric field gradients (50 atoms, 72 k-points): 22 s on 16 vCPUs (AMD EPYC).", "r²SCAN+rVV10 single point (50 atoms, 72 k-points): 28 s on 16 vCPUs (AMD EPYC).", "Together these used 13 vCPU-minutes."]}}